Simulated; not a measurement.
{"material": "amorphous Hf₀.₆Ga₀.₄O₁.₈ on GaN", "family": "amorphous insulators on GaN and silicon carbide", "design": {"channel": "GaN", "host": "Hf", "guest": "Ga", "share": 0.4, "nitrogen": 0}, "what": "one cell of amorphous Hf₀.₆Ga₀.₄O₁.₈", "formula": "Ga16Hf24O72", "method": "Quenched from the melt with the learned potential PET-MAD, which also gave the vibrations, and relaxed with its cell in r²SCAN (our DFT code). The gap with vibrations is from one snapshot, so its difference from the gap at rest is noisy. A gap is at Γ. It passes over one filled level for every 20 anions, and up to as many empty ones that are spread over fewer than ten atoms. The optical permittivity is from r²SCAN in VASP.", "check_against_measurements": {"summary": "Barriers for holes were compared with 18 photoemission values from three groups, mostly of simple oxides on GaN. A change of insulator within one group's values was 0.63 eV off, against 1.03 eV for predicting no change, but among the metal oxides alone it was hardly better than predicting no change. Barriers for electrons failed the same check (1.6 eV off, no better than no change), and oxynitrides, the interface's own dipole and the other properties are unchecked.", "properties": {"barrier for holes": {"bar": "missed, with an error in a change of 0.63 eV, where 0.5 was allowed and predicting no change gives 1.03", "least_change_taken_as_resolved": "0.65 eV"}}, "failed": {"barrier for electrons": "an error in a change of 1.63 eV, against a bar of 0.50 and 1.60 for predicting no change"}}, "caveats": ["The hybrid's gaps of these glasses can miss those of real films by about 2 eV either way. Silica's is 9.9 eV against a measured 8.9 (Afanas'ev and Stesmans, 2000), and MgO's barriers on GaN are 2.3 eV for holes and 0.1 for electrons, against a measured 1.2 and 2.8 (Supardan and colleagues, 2019)."], "caution": "Some of these results are doubtful; see the notes after them.", "quench_ps": 14.4, "partly_crystallised": false, "density_g_cm3": 7.67, "optical_permittivity_zz": 3.863, "gap_ev": {"r2scan": 3.97, "hse06": 5.065, "dielectric_dependent_pbe0": 5.899, "dielectric_dependent_pbe0_with_vibrations": 5.545}, "cations": {"Ga": {"anions_around": 4.562, "median_bond_angstrom": 1.885}, "Hf": {"anions_around": 6.375, "median_bond_angstrom": 2.107}}, "largest_force_left_ev_angstrom": 0.038, "structure_from_learned_potential": {"lattice_angstrom": [[11.252, 0.0, 0.0], [0.0, 11.252, 0.0], [0.0, 0.0, 11.252]], "sites_fractional": [["Hf", 0.8734, 0.6004, 0.3058], ["Ga", 0.1207, 0.0048, 0.5404], ["O", 0.93, 0.6929, 0.1578], ["Hf", 0.3034, 0.8762, 0.7179], ["O", 0.72, 0.3555, 0.7968], ["O", 0.646, 0.6449, 0.0371], ["Hf", 0.4507, 0.3926, 0.6073], ["Hf", 0.9346, 0.8496, 0.0624], ["Hf", 0.6475, 0.4472, 0.3934], ["O", 0.624, 0.5686, 0.8221], ["Hf", 0.0264, 0.5617, 0.0527], ["O", 0.7956, 0.5401, 0.4753], ["O", 0.571, 0.931, 0.9678], ["O", 0.6197, 0.4659, 0.5903], ["O", 0.4396, 0.1143, 0.3277], ["O", 0.5092, 0.1139, 0.1053], ["O", 0.3607, 0.4897, 0.1865], ["O", 0.4044, 0.5503, 0.6669], ["O", 0.9754, 0.0801, 0.5916], ["Hf", 0.5645, 0.7975, 0.0934], ["O", 0.5008, 0.2089, 0.5944], ["O", 0.2539, 0.275, 0.2604], ["O", 0.946, 0.9287, 0.2241], ["Hf", 0.6359, 0.236, 0.1129], ["O", 0.8365, 0.7536, 0.3976], ["Hf", 0.5453, 0.6475, 0.6857], ["O", 0.1637, 0.1369, 0.8967], ["O", 0.3803, 0.793, 0.0727], ["O", 0.8598, 0.5023, 0.9758], ["O", 0.8546, 0.5659, 0.709], ["O", 0.6168, 0.8903, 0.2256], ["Hf", 0.7857, 0.412, 0.6381], ["Hf", 0.8548, 0.1916, 0.4858], ["Ga", 0.1074, 0.3852, 0.7875], ["O", 0.298, 0.0441, 0.0957], ["O", 0.0183, 0.6134, 0.4371], ["Hf", 0.316, 0.6798, 0.205], ["Hf", 0.312, 0.4236, 0.3516], ["O", 0.8533, 0.0176, 0.0437], ["Ga", 0.9083, 0.9387, 0.6697], ["Ga", 0.2371, 0.8063, 0.9791], ["Hf", 0.7712, 0.6562, 0.895], ["O", 0.0551, 0.8847, 0.4515], ["O", 0.7537, 0.2147, 0.6361], ["O", 0.1328, 0.2497, 0.6825], ["O", 0.3105, 0.3393, 0.5182], ["Ga", 0.363, 0.1682, 0.1832], ["O", 0.6228, 0.7279, 0.5447], ["O", 0.1009, 0.9042, 0.0185], ["Hf", 0.7357, 0.9897, 0.9065], ["Ga", 0.43, 0.0202, 0.9758], ["O", 0.1406, 0.4192, 0.0866], ["O", 0.5736, 0.3598, 0.2319], ["O", 0.824, 0.2561, 0.0998], ["Ga", 0.3115, 0.2212, 0.8863], ["Ga", 0.2963, 0.4246, 0.0256], ["O", 0.2034, 0.7441, 0.8263], ["Ga", 0.1767, 0.2526, 0.5274], ["Hf", 0.1637, 0.7327, 0.4401], ["O", 0.4083, 0.9725, 0.6025], ["Ga", 0.5466, 0.4427, 0.8855], ["O", 0.3211, 0.9243, 0.8904], ["O", 0.1239, 0.3725, 0.411], ["O", 0.3565, 0.2726, 0.0428], ["O", 0.9091, 0.0156, 0.8118], ["O", 0.2305, 0.7649, 0.5932], ["O", 0.0757, 0.5209, 0.8822], ["O", 0.6898, 0.1665, 0.9255], ["O", 0.0535, 0.1578, 0.1376], ["O", 0.841, 0.0435, 0.3873], ["Hf", 0.6082, 0.196, 0.7485], ["Ga", 0.5847, 0.0278, 0.3011], ["O", 0.7009, 0.1289, 0.2401], ["O", 0.1802, 0.6681, 0.0781], ["O", 0.2531, 0.8047, 0.3096], ["O", 0.7107, 0.544, 0.2548], ["O", 0.4765, 0.8021, 0.7232], ["Hf", 0.5958, 0.9049, 0.6095], ["O", 0.6474, 0.016, 0.7432], ["Ga", 0.1461, 0.0618, 0.0411], ["Ga", 0.0496, 0.1268, 0.7721], ["O", 0.1027, 0.5098, 0.6607], ["Ga", 0.9047, 0.8966, 0.3808], ["O", 0.9605, 0.7095, 0.9206], ["Ga", 0.4283, 0.0945, 0.4939], ["O", 0.7844, 0.8969, 0.5741], ["O", 0.729, 0.3043, 0.4301], ["O", 0.4355, 0.5115, 0.9844], ["O", 0.9352, 0.35, 0.5561], ["Hf", 0.0614, 0.6602, 0.7684], ["O", 0.4715, 0.4549, 0.4244], ["O", 0.9496, 0.2309, 0.3278], ["Hf", 0.5514, 0.5165, 0.1355], ["O", 0.2271, 0.1078, 0.475], ["O", 0.9748, 0.4729, 0.2204], ["O", 0.4973, 0.6683, 0.217], ["O", 0.4406, 0.1296, 0.849], ["Hf", 0.0759, 0.3157, 0.2289], ["O", 0.9719, 0.2848, 0.8403], ["O", 0.6398, 0.3921, 0.0126], ["Ga", 0.0386, 0.4718, 0.5152], ["O", 0.7224, 0.7541, 0.7478], ["O", 0.491, 0.3396, 0.7773], ["Hf", 0.88, 0.1047, 0.2072], ["O", 0.7711, 0.8209, 0.9799], ["O", 0.9631, 0.7787, 0.6635], ["O", 0.5836, 0.005, 0.4648], ["Hf", 0.8066, 0.7069, 0.582], ["O", 0.247, 0.5857, 0.3632], ["O", 0.2568, 0.3725, 0.8591], ["Hf", 0.8285, 0.3318, 0.9375], ["O", 0.1538, 0.9863, 0.6993]]}, "structure_after_r2scan": {"lattice_angstrom": [[11.091, -0.063, 0.032], [-0.063, 11.405, -0.157], [0.032, -0.157, 11.215]], "sites_fractional": [["Hf", 0.8734, 0.6011, 0.3038], ["Ga", 0.1238, 0.0104, 0.5367], ["O", 0.9284, 0.6915, 0.157], ["Hf", 0.3005, 0.8747, 0.7178], ["O", 0.7184, 0.357, 0.7977], ["O", 0.6517, 0.6429, 0.0385], ["Hf", 0.4481, 0.3929, 0.6125], ["Hf", 0.9326, 0.8465, 0.0628], ["Hf", 0.6468, 0.4473, 0.3962], ["O", 0.6224, 0.5683, 0.8235], ["Hf", 0.0279, 0.5605, 0.052], ["O", 0.7975, 0.5392, 0.4752], ["O", 0.5709, 0.9311, 0.9669], ["O", 0.6184, 0.4698, 0.5939], ["O", 0.4384, 0.1143, 0.327], ["O", 0.5107, 0.116, 0.1044], ["O", 0.3643, 0.4933, 0.1894], ["O", 0.4039, 0.547, 0.6792], ["O", 0.9764, 0.084, 0.5903], ["Hf", 0.57, 0.7979, 0.0895], ["O", 0.4928, 0.2082, 0.5952], ["O", 0.2538, 0.2787, 0.2598], ["O", 0.9422, 0.9273, 0.2253], ["Hf", 0.6373, 0.2389, 0.1157], ["O", 0.8371, 0.7529, 0.3964], ["Hf", 0.5458, 0.6484, 0.6879], ["O", 0.162, 0.1347, 0.8939], ["O", 0.3827, 0.793, 0.0725], ["O", 0.8612, 0.4994, 0.9738], ["O", 0.8591, 0.5644, 0.7092], ["O", 0.623, 0.8963, 0.22], ["Hf", 0.7833, 0.4101, 0.6385], ["Hf", 0.8533, 0.1911, 0.4871], ["Ga", 0.1106, 0.3861, 0.7848], ["O", 0.2962, 0.0475, 0.0942], ["O", 0.0154, 0.6145, 0.4415], ["Hf", 0.3183, 0.6816, 0.2067], ["Hf", 0.3103, 0.4295, 0.3527], ["O", 0.8537, 0.0146, 0.0429], ["Ga", 0.9206, 0.9356, 0.667], ["Ga", 0.239, 0.8056, 0.981], ["Hf", 0.7741, 0.6526, 0.8932], ["O", 0.054, 0.8862, 0.453], ["O", 0.7515, 0.2133, 0.6372], ["O", 0.1359, 0.2492, 0.6809], ["O", 0.305, 0.3495, 0.5197], ["Ga", 0.3626, 0.1711, 0.1836], ["O", 0.6234, 0.7256, 0.5437], ["O", 0.1, 0.9026, 0.0184], ["Hf", 0.7363, 0.9902, 0.9033], ["Ga", 0.4306, 0.0207, 0.9756], ["O", 0.1412, 0.4197, 0.0865], ["O", 0.5733, 0.3617, 0.2349], ["O", 0.8271, 0.2563, 0.0998], ["Ga", 0.3119, 0.2199, 0.8868], ["Ga", 0.2989, 0.4234, 0.0256], ["O", 0.2046, 0.743, 0.8279], ["Ga", 0.1736, 0.2575, 0.5235], ["Hf", 0.1615, 0.7341, 0.4422], ["O", 0.4019, 0.9683, 0.5972], ["Ga", 0.5491, 0.4419, 0.886], ["O", 0.32, 0.9237, 0.8909], ["O", 0.1202, 0.3751, 0.4075], ["O", 0.3584, 0.2736, 0.0433], ["O", 0.9092, 0.0175, 0.8084], ["O", 0.2274, 0.7549, 0.5976], ["O", 0.0813, 0.5215, 0.8808], ["O", 0.6931, 0.1661, 0.923], ["O", 0.0531, 0.156, 0.1369], ["O", 0.8374, 0.0435, 0.3876], ["Hf", 0.6044, 0.1923, 0.7489], ["Ga", 0.5847, 0.0305, 0.2997], ["O", 0.7007, 0.1349, 0.2428], ["O", 0.1802, 0.6701, 0.0804], ["O", 0.2596, 0.8053, 0.3167], ["O", 0.7084, 0.5445, 0.2575], ["O", 0.4749, 0.8034, 0.7182], ["Hf", 0.5943, 0.9024, 0.6035], ["O", 0.6445, 0.0137, 0.74], ["Ga", 0.1439, 0.0599, 0.0363], ["Ga", 0.0456, 0.133, 0.7703], ["O", 0.1066, 0.5062, 0.6587], ["Ga", 0.8993, 0.8977, 0.3835], ["O", 0.962, 0.7059, 0.921], ["Ga", 0.4233, 0.0921, 0.4935], ["O", 0.7896, 0.8933, 0.5744], ["O", 0.7286, 0.3096, 0.4406], ["O", 0.4371, 0.5121, 0.986], ["O", 0.9371, 0.3487, 0.5591], ["Hf", 0.0642, 0.6561, 0.7656], ["O", 0.4695, 0.4595, 0.4296], ["O", 0.9468, 0.2307, 0.3279], ["Hf", 0.5549, 0.5189, 0.1385], ["O", 0.2301, 0.1137, 0.4737], ["O", 0.9729, 0.4732, 0.2196], ["O", 0.5012, 0.6747, 0.215], ["O", 0.4406, 0.1267, 0.8486], ["Hf", 0.0723, 0.316, 0.2264], ["O", 0.9727, 0.2852, 0.8391], ["O", 0.6397, 0.3905, 0.0147], ["Ga", 0.0349, 0.4736, 0.514], ["O", 0.7222, 0.7464, 0.7461], ["O", 0.4895, 0.3359, 0.78], ["Hf", 0.8795, 0.1014, 0.2069], ["O", 0.7689, 0.8201, 0.9753], ["O", 0.9663, 0.7758, 0.6658], ["O", 0.5821, 0.0041, 0.4628], ["Hf", 0.8097, 0.7043, 0.5811], ["O", 0.2429, 0.5886, 0.3617], ["O", 0.2581, 0.3682, 0.8602], ["Hf", 0.8276, 0.3302, 0.9378], ["O", 0.1494, 0.9807, 0.6941]]}, "notes_on_the_results": {"known_limit": "Against 12 measured cases on GaN and SiC, ten of this method's conduction edges were within about 0.8 eV, as often high as low. MgO's was about 3 eV too low, and that of an oxide of Al and Ti 1.5 eV too high. So a change in the barrier for electrons between insulators was no better than predicting none. "}, "run_times": ["r²SCAN and HSE06 on the channel's crystal in our DFT code (4 atoms): 11 s on 16 vCPUs (Intel Xeon).", "melt, quench and vibrations of the glass with PET-MAD, 6 runs (112 atoms): 1,640 to 2,486 s each on 4 vCPUs (AMD EPYC).", "r²SCAN relaxation of the glass in our DFT code, 6 runs (112 atoms): 163 to 326 s each on 16 vCPUs (AMD EPYC, Intel Xeon).", "levels of the glass in our DFT code, once with HSE06 and twice with dielectric-dependent PBE0, 6 runs (112 atoms): 487 to 642 s each on 16 vCPUs (AMD EPYC).", "melt and quench of the insulator on the channel with PET-MAD, 10 runs (289 atoms): 769 to 1,496 s each on 16 vCPUs (AMD EPYC, Intel Xeon).", "r²SCAN relaxation of the stack in our DFT code, 10 runs (379 atoms): 390 to 1,091 s each on 16 vCPUs (AMD EPYC)."]}